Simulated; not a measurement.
{"formula": "Rb3NaMn2O8", "space_group": "P-3m1", "property": "refractive index and optical absorption", "method": {"name": "r²SCAN+U by independent particles, moved to HSE06's gap, without excitons, local fields, phonons or spin–orbit coupling", "program": "dft", "known_error": "We have no test on magnets, and in our tests on 54 other crystals with direct gaps over 1.2 eV, it missed the refractive index measured below the gap by 3% on average."}, "notes": ["HSE06 can hold up moments and open a false gap in a compound that is really a metal, as many with one d electron or a mixed valence are.", "The onsets share the error of HSE06's gap. In our tests on 44 magnetic insulators of 3d metals, HSE06 missed the measured gap, mostly an edge of absorption, by 0.7 eV on average, and was usually too wide.", "The remaining notes are on the crystal's structure and ground state.", "In our tests on oxides, the gap in r²SCAN with a U missed measured ones by 0.5 eV on average, and was about as often too wide as too narrow.", "r²SCAN+U can choose the wrong magnetic order, or give one to a crystal that really has none."], "caution": "Some of these results are doubtful; see the notes after them.", "structure": {"cell": {"a": 5.929, "c": 7.76}, "sites": [["Rb", "1a", 0, 0, 0], ["Rb", "2d", "1/3", "2/3", 0.3334], ["Na", "1b", 0, 0, 0.5], ["Mn", "2d", "1/3", "2/3", 0.7678], ["O", "2d", "1/3", "2/3", 0.9761], ["O", "6i", 0.1832, 0.8168, 0.6924]], "relaxed_in": "r²SCAN+U (U = 1.7 eV on Mn)", "starting_structure": "a guess, made by putting other elements into another crystal's structure, and relaxing or resizing it with learned potentials"}, "values": {"refractive_index_at_long_wavelengths": 1.89, "electronic_permittivity": 3.56, "refractive_index_at_589_nm": 2.06, "refractive_index_at_589_nm_by_polarisation": {"across c": 2.03, "along c": 2.14}, "birefringence_at_long_wavelengths": 0.068, "birefringence_at_589_nm": 0.143, "abbe_number": null, "onset_of_direct_absorption_at_1_per_μm_eV": 2.01, "onset_above_band_gap_eV": 0.17, "onset_of_direct_absorption_at_10_per_μm_eV": 3.66, "direct_absorption_at_589_nm_per_μm": 5.4, "efficiency_of_an_ideal_solar_cell_0.5_μm_thick_by_direct_absorption_percent": 13.8}, "ground_state": {"method": "r²SCAN+U", "program": "dft", "energy_above_hull_meV_per_atom": 14, "magnetic_order": "ferromagnetic", "kind_of_order_is_decided_in_this_method": false}, "notes_on_the_results": {"notes": ["Every transition is moved up by 1.55 eV, which makes the least direct gap 1.84 eV, as in HSE06. That is also its band gap.", "The transition across r²SCAN+U's least direct gap, at M, is forbidden or nearly so: its Kane energy 2|p|²/m is under 0.01 eV. No transition at that point up to 3.0 eV higher has a mean Kane energy of 1 eV.", "Some polarisation reaches 1 per μm at 1.97 eV, and at 2.08 eV all of them do, a spread of 0.11 eV. By axis, it is first reached at 2.00 eV across c and 2.05 eV along c.", "Up to 9 eV, the mean ε₂, smoothed by 0.1 eV, has 5 peaks, of which the lowest in energy and the most prominent are 0.99 at 2.2 eV, 3.2 at 3.9 eV, 3.5 at 6.2 eV and 4.0 at 7.8 eV.", "Light of 589 nm lies above the direct gap, so the index there is the real part of a complex one, which we haven't tested and which can change fast with the wavelength. The mean index doesn't rise from 656 nm to 486, where it is 2.04 and 1.82, so it has no Abbe number.", "Sunlight (AM1.5G) offers 18.6 mA/cm² above the band gap of 1.84 eV, of which a film 500 nm thick on a mirror, with no reflection at its front, absorbs 9.8. With only the radiative loss of a perfect absorber with that gap, a film's efficiency would be 13.8%. That is as uncertain as the absorption near the edge.", "The shift exceeds the gap that it corrects, so the strength of the absorption near the edge is uncertain. Where that absorption is strong, the index is uncertain too, even at long wavelengths. In a magnet one shift for all transitions is crude, and those within an ion's own shell, which colour many such crystals, are missing. Its magnetic order, with its orbitals, has less symmetry than the given structure, and so adds to any difference between polarisations. Domains, or warmth, would average that part out.", "The order of its spins splits polarisations that the given structure makes alike, so the spread of the onsets is unsure, and the birefringence may owe something to that order.", "The remaining notes are on the crystal's structure and ground state.", "The magnetic order is undecided, since the lowest states are too close to rank with confidence.", "The gap depends on the order: in r²SCAN+U and on the same k-points, another state, with opposed spins and no net moment, has a gap that is 0.08 eV wider.", "In its magnetic order, a distortion shifts atoms by up to 0.02 Å, which is averaged out in the structure that is given."]}, "run_times": {"this_property": ["HSE06 single point with band energies (14 atoms, 36 k-points, bands at 3 k-points, spin-polarised): 41 s on 16 vCPUs (Intel Xeon).", "r²SCAN+U single point with independent-particle optics (14 atoms, 196 k-points, 116 bands, k·p interpolation between the k-points, spin-polarised): 69 s on 16 vCPUs (Intel Xeon).", "r²SCAN+U single point with independent-particle optics (14 atoms, 196 k-points, 1 k-point for the optics, 27 empty bands, spin-polarised): 50 s on 16 vCPUs (Intel Xeon).", "Together these used 43 vCPU-minutes."]}}